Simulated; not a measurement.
{"series": "Rh(EtCp)(chd)* → Rh(cyclo[CH2CHCHCHCHCH])(EtCp)* + H* (EtCp is ethylcyclopentadienyl, C7H9) (chd is 1,3-cyclohexadiene, C6H8) on Rh(111)", "what_changes": "the layer that covers the face", "about": "These values are gathered from the members' own records, and the series may have further members that aren't given here. A pair of members is compared in the methods that have both. The methods disagree on it if two put it in opposite orders, each by more than any stated margin, and it's otherwise too close to tell if one is within that margin. Signs are counted likewise. A percentage is null where the mean size is within the margin. Agreement between methods doesn't show that they're right.", "quantities": [{"quantity": "the top above the free molecule, in eV", "methods_and_checks": ["Plane-wave PAW DFT. rev-vdW-DF2 made the structures and vibrations, from starts that learned potentials proposed, and r²SCAN+rVV10, optB88-vdW and RPBE are single points on those structures. optB88-vdW is close kin to rev-vdW-DF2, so their agreement shows little. RPBE has no dispersion, so it binds large fragments too weakly, to the slab and to each other. A star marks what is adsorbed. Energies are electronic, with no zero-point energy unless they say so. PET-MAD ran with D3 dispersion. A covered cell keeps its whole layer, and no barrier to getting through that is counted. Against 15 barriers of small molecules on Ru, Rh, Ir and NiAl, derived from measurements (three are those of functionals that match molecular beams, one of them RPBE), the mean absolute error was 0.41 eV (46% of the mean size) in rev-vdW-DF2, 0.50 (55%) in r²SCAN+rVV10, 0.35 (39%) in optB88-vdW and 0.16 (18%) in RPBE. On average rev-vdW-DF2 put the 7 from the gas 0.56 eV (77%) too low, the 5 splittings on the surface 0.29 eV (31%) too low and the 3 recombinations 0.28 eV (22%) too high. In rev-vdW-DF2, 29 differences between them of over 0.2 eV (0.87 on average) were 58% off, and 86% had the right sign. So rev-vdW-DF2 missed our pass mark (0.2 eV and 25%, with differences under 50% off and 85% right in sign). RPBE met it. Trends between faces are barely tested. No measured case had a halogen, a precursor or a large ligand, or was on Mo or a silicide. That check is of clean faces. Among spectators only two values were checked, water's binding among O on Ru and CO's barrier to burning among O on Rh (with 0.44 of a layer, against the measured 0.5), and the mean absolute error was 0.18 eV (20% of the mean size) in rev-vdW-DF2, 0.33 (37%) in r²SCAN+rVV10, 0.18 (21%) in optB88-vdW and 0.27 (30%) in RPBE. These are too few for a pass."], "members": [{"member": "none", "rev-vdW-DF2": -0.73, "r²SCAN+rVV10": -1.1, "optB88-vdW": -0.75, "RPBE": 1.16}, {"member": "(EtCp)*, 2 in the cell, or 1.3 a nm² (EtCp is ethylcyclopentadienyl, C7H9)", "note": "Its own record lists doubts.", "rev-vdW-DF2": -0.45, "r²SCAN+rVV10": -0.78, "optB88-vdW": -0.59, "RPBE": 1.64}, {"member": "NH*, 9 in the cell, or 5.7 a nm²", "rev-vdW-DF2": 0.31, "r²SCAN+rVV10": 0.1, "optB88-vdW": 0.16, "RPBE": 1.9}, {"member": "CO*, 12 in the cell, or 7.6 a nm²", "note": "Its own record lists doubts.", "rev-vdW-DF2": -1.39, "r²SCAN+rVV10": -1.74, "optB88-vdW": -1.55, "RPBE": 0.92}, {"member": "O*, 12 in the cell, or 7.6 a nm²", "note": "Its own record lists doubts. ", "rev-vdW-DF2": -0.95, "r²SCAN+rVV10": -1.25, "optB88-vdW": -1.17, "RPBE": 0.51}, {"member": "H*, 16 in the cell, or 10.2 a nm²", "note": "Its own record lists doubts.", "rev-vdW-DF2": -0.58, "r²SCAN+rVV10": -0.94, "optB88-vdW": -0.62, "RPBE": 1.35}], "agreement": {"margin": 0.05, "all methods but RPBE": {"on_each_member's_sign": {"agree": 6, "disagree": 0}, "on_each_pair's_order": {"agree": 14, "disagree": 0, "too_close_to_tell": 1}}, "all methods": {"on_each_member's_sign": {"agree": 1, "disagree": 5}, "on_each_pair's_order": {"agree": 13, "disagree": 1, "too_close_to_tell": 1}}, "r²SCAN+rVV10 against rev-vdW-DF2": {"on_each_member's_sign": {"agree": 6, "disagree": 0}, "on_each_pair's_order": {"agree": 15, "disagree": 0}, "mean_difference": -0.32, "mean_absolute_difference_as_percent_of_the_mean_size": 43.5, "mean_absolute_difference_in_changes_between_members_as_percent_of_their_mean_size": 9.9}, "optB88-vdW against rev-vdW-DF2": {"on_each_member's_sign": {"agree": 6, "disagree": 0}, "on_each_pair's_order": {"agree": 14, "disagree": 0, "too_close_to_tell": 1}, "mean_difference": -0.122, "mean_absolute_difference_as_percent_of_the_mean_size": 16.6, "mean_absolute_difference_in_changes_between_members_as_percent_of_their_mean_size": 13.5}, "RPBE against rev-vdW-DF2": {"on_each_member's_sign": {"agree": 1, "disagree": 5}, "on_each_pair's_order": {"agree": 14, "disagree": 1}, "mean_difference": 1.88, "mean_absolute_difference_as_percent_of_the_mean_size": 255.6, "mean_absolute_difference_in_changes_between_members_as_percent_of_their_mean_size": 57.0}}}]}